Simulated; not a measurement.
{"title": "A matched pair for the selective deposition of SiO₂: SiH₂(NEt₂)₂, with BuSH as the inhibitor, on Cu(111) and on SiO₂", "precursor": "SiH₂(NEt₂)₂ [bis(diethylamino)silane]", "inhibitor": "BuSH [butanethiol]", "co-reactant": "H₂O [water]", "series": ["Selective deposition: SiH₂(NEt₂)₂ [bis(diethylamino)silane], after BuSH [butanethiol], on two surfaces. The first is each member in turn, and the second is amorphous SiO₂ with 4.1 OH per nm²", "Selective deposition: each precursor, after BuSH [butanethiol], on two surfaces. The first is bare Cu(111), and the second is amorphous SiO₂ with 4.1 OH per nm²"], "method": "Plane-wave PAW DFT, on periodic slabs. Learned potentials quenched any glass and proposed the poses and paths, and r²SCAN+rVV10 refined the lowest, so it gives the structures, bond lengths and charges. The other functionals' energies are single points on those structures, with hybrids only where the slab has a gap. A lower pose or path may exist, and only a few sorts of first reaction were searched. On a layer those were up to three sorts at what is left of the surface, and one attack on the inhibitor.", "known_errors": "Such calculations failed our test of whether they predict a measured selectivity. A kinetic rule, which we fixed beforehand, turned their energies into a call of growth on one surface, on the other, or with no selectivity. It was right for 22 of 50 published cases (44%), where always saying “no selectivity” is right for 25. Of the 25 selective cases it got 6 and had 3 backwards, and it called 9 of the other 25 selective. Where all the functionals agreed it was right for 19 of 38. On 24 further cases it got 11, as does that same guess. This tests the slabs, the energies and that rule together, and says nothing of any one energy's accuracy. The simpler comparisons of rates that are given here weren't tested themselves, and neither they nor the methods' agreement should be read as a forecast of whether or where a film grows. Each surface is one small, ideal patch, which is taken to stay as it is. A rate is that of the most reactive site that was found, however scarce, so a face with few such sites can seem as reactive as one with many. Steps, grain boundaries, dirt, later reactions, the precursor's decomposition in the gas and the growth of nuclei are left out, so a ratio of first steps' rates isn't a film's selectivity. This method's transition states missed our check against measurements: r²SCAN+rVV10 put 18 of 19, mostly of small molecules on silicon and metals, lower against the gas than experiments do, and was off by 0.38 eV on average (76% of their mean size, or 3.7 decades in a rate at 250 °C), and rev-vdW-DF2 by 0.30 eV (59%). A second check judged r²SCAN+rVV10's mean errors by pass marks that we fixed beforehand. Its measurements are mostly of small molecules, and its desorptions mostly of weakly bound ones, near 200 K. The 55 free-energy barriers to desorption from metals were 22% off, mostly too high, which passes, but is no better than guessing one value for all (rev-vdW-DF2 was 30% off, mostly too low, and misses). Without Au and Ag r²SCAN+rVV10's error is 32%, which would miss. The 31 on bare oxides and graphite were 18% off, which passes (rev-vdW-DF2 was 29% off, and misses). The 20 prefactors of desorption were 1.5 decades off, mostly too high, which only just passes, but is no better than guessing one value for all. The 16 free-energy barriers to a first reaction on metals were 26% off, mostly too low, which misses (rev-vdW-DF2 was 26% off, mostly too low, and misses). The 14 free-energy barriers to a layer's decomposition on metals were 51% off, mostly too high, which misses, and is no better than guessing one value for all (rev-vdW-DF2 was 50% off, and misses). The worst was four times too high, in a perfect layer that left its fragments no free site, and 3 more layers gave no value. The 10 chances that a precursor reacts at a collision were 4.2 decades off, too high in 8, which misses, and is no better than guessing one value for all (rev-vdW-DF2 was 4.0 decades off, too high in 8, and misses). About half of those references are our estimates from the dose that saturates a face, whereas the calculation is for its best site. The 12 chances that H₂ or CH₄ reacts at a collision with a metal were 1.6 decades off, too high in 12, which passes (rev-vdW-DF2 was 1.0 decades off, too high in 10, and passes). The 43 full layers' densities were 27% off, which misses. On metals the outcome was right for 42 of 43 molecules that react on heating, and 18 of 27 that leave whole, which misses. Another 5 of its slowest cases hadn't ended. No rate was checked for a precursor of Mo, Ru or Hf, on a native oxide, or for any precursor on a layer. The SiO₂ slab isn't in its lowest form. The values here count from the slab as it was prepared, unless they say otherwise.", "definitions": "Energies are electronic ones, in eV, with no zero-point term. A binding energy, a top and a reaction energy count from the surface and the molecule apart, and are negative where they lie lower. A reaction's top is its highest saddle, or what stands in for one, and its products may lie higher still. Its barrier is that top above the whole molecule's bound state, as it's given. No barrier was searched between that state and the gas or a path's start, so the desorption barrier is taken as the binding's size. A reaction's values are those of the site where its path was followed, and its product may lie lower at another. A table of the fastest reaction's rates takes each method's own fastest at each temperature. But on a layer each reaction's way in from the gas was followed too, and gives the top where it's the harder step. A layer's loss counts from the intact layer, with any co-reactant apart. It's that of one of the better-held molecules, so a weaker one may go sooner, and the last ones later. A method that has no value for it is given r²SCAN+rVV10's in the fates. Those and the uptakes are a freshly dosed layer's, before any co-reactant. A star marks what is bound to the surface, and ·H a molecule or ligand that has taken up a hydrogen.", "rates": {"about": "Rates are by transition-state theory, from each named method's energies on r²SCAN+rVV10's structures, with a value for each temperature. The spread is the range of the methods' logarithms. rev-vdW-DF2 and optB88-vdW are close kin, so their agreement shows little. Gases are ideal, with their translation, rigid rotation, symmetry number and spin. Calculated vibrations are r²SCAN+rVV10's harmonic ones, of the whole molecule and of the surface's light atoms that it engages. A small imaginary one counts as real, and any under 50 cm⁻¹ is raised to that. Estimated vibrations come from a rule of ours, which turns a gas's rigid motions into soft vibrations and is fitted to calculated ones, so their prefactors are only typical ones. On 919 calculated states, most of them outside that fit, it misses the free energy's thermal part by 12% on average (about 13-fold in a rate at 280 °C), and by far more with bulky ligands, so it's shifted to match a like calculated state where there is one. For a bulky precursor that is bonded or reacting on an insulator's layer, that shift instead comes from fits of ours to how tightly its structure is held, made on about 4,000 calculated states. With each face left out in turn, they miss those states' thermal part by 5% on average (about threefold in a rate at 250 °C). They're less sure in the most crowded states, and at a top that is no saddle. On a conductor's layer the same fits are used, and are less sure, since they were made on insulators. They're corrected there by half of their mean miss on the clean face, for that precursor or else for others. Every site is taken to cover 0.2 nm², to match the calculated one, to ignore its neighbours and to trap each molecule that strikes it while it's empty. Desorption follows from that by detailed balance. “At once” marks a constant over kT/h, about 10¹³ s⁻¹, where this theory fails and no spread is given. A reaction's rate is how fast an unreacted site is converted for good, if that were its only reaction. A product can fall back until its by-product leaves, or until a further step uses it up, which is assumed to take a second. Only the time that a site spends unreacted is counted, so a rate can exceed that step's. A layer's group that leaves as a molecule counts as lost only once it's in the gas. An H atom that splits off an arriving molecule on a metal is assumed not to return. The rate includes the wait for a molecule, so it can't exceed the collisions, and methods that all reach that limit may still differ on the barrier. Tunnelling, other conformers and a weakly bound molecule's free gliding are left out, so the spread isn't the whole error. These are single steps on an ideal face, and not rates of growth.", "celsius": [150, 250, 350], "pressures_Pa": {"precursor": 10, "inhibitor": 100, "co-reactant": 100}}, "surfaces": {"Cu(111)": {"is": "bare Cu(111)", "work_function_eV": {"r²SCAN+rVV10": 4.94}}, "SiO₂": {"is": "amorphous SiO₂ with 4.1 OH per nm²", "note": "This is one patch of 1.5 nm² of one glass, whose sites differ from each other and from other patches'. It has strained small rings, and hollows about 5 Å deep.", "its_form_here": "These are the values of another form of the surface, 0.02 eV below the prepared one in r²SCAN+rVV10, to which it relaxed once a molecule was taken off.", "slab's_band_edges_from_the_vacuum_eV": {"r²SCAN+rVV10": {"highest_filled": -7.94, "lowest_empty": -1.73}, "HSE06-D3(BJ)": {"highest_filled": -8.88, "lowest_empty": -1.54}}}}, "precursor_on_the_clean_surfaces": {"Cu(111)": {"cell": "1.48 nm², 108 atoms before the gas, 3×3 k-points and 510 eV", "whole_molecule": {"held_by": "2 bonds between its Si and the face's Cu, 2 bonds between its H and the face's Cu and 1 bond between its N and the face's Cu", "shortest_distances_Å": {"its Si to the face's Cu": 2.33, "its H to the face's Cu": 1.62, "its N to the face's Cu": 2.26}, "its_most_stretched_bond": "Si–H, by 11%", "bader_charge_of_the_bound_molecule_e": -0.02, "binding_energy_eV": {"r²SCAN+rVV10": -1.79, "rev-vdW-DF2": -1.2, "optB88-vdW": -1.2, "spread": "0.59 eV (33%)"}, "vibrations": "calculated", "desorption": {"log10_prefactor_per_second_at_250_C": 20.0, "log10_rate_constant_per_second": {"r²SCAN+rVV10": [-1.1, 3.0, 5.7], "rev-vdW-DF2": [6.0, 8.7, 10.5], "optB88-vdW": [6.0, 8.7, 10.5], "spread": [7.1, 5.7, 4.8]}}}, "fastest_reaction_by_r²SCAN+rVV10_at_250_C": {"equation": "SiH₂(NEt₂)₂ → SiH(NEt₂)₂* + H*", "doubts": ["Some of these results are doubtful; see the notes after them."], "sort": "scission of its Si–H bond", "lengths_at_its_top_Å": {"Si–H, parting": 1.99}, "bader_charge_of_the_gas's_atoms_at_its_end_e": -0.23, "reaction_energy_eV": {"r²SCAN+rVV10": -2.11, "rev-vdW-DF2": -1.47, "optB88-vdW": -1.47, "spread": "0.64 eV (30%)"}, "vibrations": "calculated", "log10_prefactor_per_second_at_250_C": 13.4, "notes_on_the_results": {"doubts": ["By r²SCAN+rVV10 at 250 °C its H could return within a second, so its rate holds only if that H is carried off.", "Its reaction energy is that of a lower form of the product, to which no way was calculated."]}}, "other_reactions": [{"equation": "SiH₂(NEt₂)₂ → C₈H₂₁N₂Si* + H*, by C–H scission", "r²SCAN+rVV10": {"reaction_energy_eV": -0.99}}]}, "SiO₂": {"cell": "1.45 nm², 101 atoms before the gas, 1×1 k-points and 540 eV", "whole_molecule": {"held_by": "1 hydrogen bond between its N and the face's H", "shortest_distances_Å": {"its N to the face's H": 1.64}, "its_most_stretched_bond": "Si–N, by 3%", "bader_charge_of_the_bound_molecule_e": 0.12, "binding_energy_eV": {"r²SCAN+rVV10": -1.17, "rev-vdW-DF2": -1.11, "optB88-vdW": -1.46, "HSE06-D3(BJ)": -1.25, "ωB97M-V": -1.16, "spread": "0.35 eV (30%)"}, "vibrations": "calculated", "desorption": {"log10_prefactor_per_second_at_250_C": 19.6, "log10_rate_constant_per_second": {"r²SCAN+rVV10": [6.8, 9.2, 10.9], "rev-vdW-DF2": [7.4, 9.7, 11.3], "optB88-vdW": [3.2, 6.4, 8.5], "HSE06-D3(BJ)": [5.7, 8.4, 10.2], "ωB97M-V": [6.8, 9.3, 10.9], "spread": [4.2, 3.3, 2.8]}}}, "fastest_reaction_by_r²SCAN+rVV10_at_250_C": {"equation": "O–H* + SiH₂(NEt₂)₂ → O–SiH₂(NEt₂)* + HNEt₂", "doubts": ["Some of these results are doubtful; see the notes after them."], "sort": "exchange of its NEt₂ with the face's O–H", "lengths_at_its_top_Å": {"O–H, parting": 1.36, "H–N, forming": 1.03, "Si–O, forming": 2.29}, "reaction_energy_with_the_by_product_in_the_gas_eV": {"r²SCAN+rVV10": -0.92, "rev-vdW-DF2": -0.85, "optB88-vdW": -0.97, "HSE06-D3(BJ)": -0.94, "ωB97M-V": -0.92, "spread": "0.12 eV (13%)"}, "the_same_with_the_product_settled_to_a_lower_form_which_the_rates_do_not_use_eV": {"r²SCAN+rVV10": -1.19, "rev-vdW-DF2": -1.11, "optB88-vdW": -1.37, "HSE06-D3(BJ)": -1.25, "ωB97M-V": -1.25, "spread": "0.26 eV (22%)"}, "desorption_barrier_of_the_by_product_eV": {"r²SCAN+rVV10": 0.46, "rev-vdW-DF2": 0.42, "optB88-vdW": 0.7, "HSE06-D3(BJ)": 0.55, "ωB97M-V": 0.56, "spread": "0.28 eV (61%)"}, "vibrations": "calculated", "log10_prefactor_per_second_at_250_C": 11.1, "notes_on_the_results": {"doubts": ["An approximate top stands in for its transition state, so its rate is rough.", "Its top is a saddle that a separate search of ours found, and wasn't converged again here."]}}, "other_reactions": [{"equation": "O–H* + SiH₂(NEt₂)₂ → O–SiH(NEt₂)₂* + H₂", "r²SCAN+rVV10": {"reaction_energy_with_the_by_product_in_the_gas_eV": -1.98}}]}}, "inhibitor_on_the_clean_surfaces": {"Cu(111)": {"cell": "0.88 nm², 64 atoms before the gas, 4×4 k-points and 510 eV", "whole_molecule": {"held_by": "1 bond between its S and the face's Cu", "shortest_distances_Å": {"its S to the face's Cu": 2.34}, "bader_charge_of_the_bound_molecule_e": 0.05, "binding_energy_eV": {"r²SCAN+rVV10": -1.14, "rev-vdW-DF2": -0.9, "optB88-vdW": -1.0, "spread": "0.24 eV (21%)"}, "vibrations": "calculated", "desorption": {"log10_prefactor_per_second_at_250_C": 17.3, "log10_rate_constant_per_second": {"r²SCAN+rVV10": [4.6, 7.0, 8.7], "rev-vdW-DF2": [7.4, 9.3, 10.6], "optB88-vdW": [6.3, 8.4, 9.9], "spread": [2.8, 2.3, 1.9]}}}, "fastest_reaction_by_r²SCAN+rVV10_at_250_C": {"equation": "BuSH → SBu* + H*, by S–H scission", "doubts": ["Some of these results are doubtful; see the notes after them."], "sort": "scission of its S–H bond", "lengths_at_its_top_Å": {"S–H, parting": 1.67}, "bader_charge_of_the_gas's_atoms_at_its_end_e": -0.68, "vibrations": "calculated", "log10_prefactor_per_second_at_250_C": 13.1, "notes_on_the_results": {"doubts": ["Its reaction energy is that of a lower form of the product, to which no way was calculated."]}}, "other_reactions": [{"equation": "BuSH → SH* + C₄H₉*", "doubts": ["Some of these results are doubtful; see the notes after them."], "notes_on_the_results": {"doubts": ["At 250 °C its product mostly falls back.", "Its reaction energy is that of a lower form of the product, to which no way was calculated."]}}]}, "SiO₂": {"cell": "1.45 nm², 101 atoms before the gas, 1×1 k-points and 540 eV", "whole_molecule": {"held_by": "2 hydrogen bonds between its S and the face's H", "shortest_distances_Å": {"its S to the face's H": 2.17}, "bader_charge_of_the_bound_molecule_e": 0.09, "binding_energy_eV": {"r²SCAN+rVV10": -0.94, "rev-vdW-DF2": -0.9, "optB88-vdW": -1.14, "HSE06-D3(BJ)": -1.03, "ωB97M-V": -0.94, "spread": "0.24 eV (26%)"}, "vibrations": "calculated", "desorption": {"log10_prefactor_per_second_at_250_C": 17.4, "log10_rate_constant_per_second": {"r²SCAN+rVV10": [7.6, 9.5, 10.8], "rev-vdW-DF2": [8.1, 9.9, 11.1], "optB88-vdW": [5.2, 7.5, 9.1], "HSE06-D3(BJ)": [6.5, 8.6, 10.0], "ωB97M-V": [7.6, 9.5, 10.8], "spread": [2.9, 2.4, 2.0]}}}, "fastest_reaction_by_r²SCAN+rVV10_at_250_C": {"equation": "OH* + BuSH → SBu* + H₂O", "sort": "condensation of its S–H with the face's O–H group", "lengths_at_its_top_Å": {"S–H, parting": 1.68, "Si–O, parting": 1.74, "H–O, forming": 1.16, "Si–S, forming": 2.47}, "desorption_barrier_of_the_by_product_eV": {"r²SCAN+rVV10": 0.2, "rev-vdW-DF2": 0.06, "optB88-vdW": 0.13, "HSE06-D3(BJ)": 0.06, "ωB97M-V": 0.17, "spread": "0.14 eV (70%)"}, "vibrations": "calculated", "log10_prefactor_per_second_at_250_C": 11.9}, "other_reactions": [{"equation": "BuSH → SBu* + H*, by S–H scission, opening one of the face's Si–O bonds", "notes_on_the_results": {"doubts": ["At 250 °C its product mostly falls back.", "A path with a saddle 0.12 eV lower was passed over, for its poorer product or its other stages."]}}]}}, "inhibitor_layers": {"Cu(111)": {"form": "a layer of C₄H₉S from BuSH, held by S–Cu bonds (BuSH → C₄H₉S* + ½ H₂)", "molecules_in_the_cell": 9, "molecules_per_nm2": 6.1, "height_Å": 7.9, "bonds_to_the_face": {"S–Cu": {"for_each_molecule": 3.0, "mean_Å": 2.31}}, "share_of_the_face_hidden_from_above": 0.97, "widest_opening_from_above_Å": 0.4, "widest_opening_with_one_missing_Å": 2.2, "energy_of_adding_the_first_eV": {"r²SCAN+rVV10": -1.59, "rev-vdW-DF2": -1.2, "optB88-vdW": -1.23, "spread": "0.39 eV (25%)"}, "loss_by_heat": {"equation": "C₄H₉S* → C₄H₉* + S*", "doubts": ["Some of these results are doubtful; see the notes after them."], "reaction_energy_eV": {"r²SCAN+rVV10": 1.39, "rev-vdW-DF2": 1.29, "optB88-vdW": 1.25, "spread": "0.14 eV (10%)"}, "vibrations": "calculated and estimated", "log10_rate_of_crossing_its_top_per_molecule_per_second": {"r²SCAN+rVV10": [-5.1, -1.6, 0.7], "rev-vdW-DF2": [-3.7, -0.5, 1.7], "optB88-vdW": [-3.4, -0.3, 1.9], "spread": [1.7, 1.3, 1.2]}, "notes_on_the_results": {"doubts": ["By r²SCAN+rVV10 at 250 °C its product mostly falls back, so its rate of crossing is an upper limit on its decomposing by this path.", "In C₄H₉S* → C₄H₉* + S* nothing was followed to the gas. Its products lie where the path ended, which may be far above their lowest places. So the molecule may decompose nearly as fast as it crosses that top."]}}, "loss_by_H₂O": {"equation": "C₄H₉S* + H₂O → BuSH + OH*", "doubts": ["Some of these results are doubtful; see the notes after them."], "reaction_energy_with_the_by_product_in_the_gas_eV": {"r²SCAN+rVV10": 1.75, "rev-vdW-DF2": 1.65, "optB88-vdW": 1.76, "spread": "0.11 eV (6%)"}, "the_same_with_the_product_settled_to_a_lower_form_which_the_rates_do_not_use_eV": {"r²SCAN+rVV10": 1.51, "rev-vdW-DF2": 1.42, "optB88-vdW": 1.52, "spread": "0.10 eV (7%)"}, "vibrations": "calculated", "notes_on_the_results": {"doubts": ["A stretch of its way has no located saddle, and a higher one may lie there.", "This is of H₂O's binding. No bound state of the whole molecule was found."]}}}, "SiO₂": {"form": "a layer of C₄H₉S from BuSH, held by S–Si bonds, in place of some of the face's OH (BuSH + OH* → C₄H₉S* + H₂O)", "molecules_in_the_cell": 5, "molecules_per_nm2": 3.4, "height_Å": 3.5, "bonds_to_the_face": {"S–Si": {"for_each_molecule": 1.0, "mean_Å": 2.11}}, "share_of_the_face_hidden_from_above": 0.94, "widest_opening_from_above_Å": 1.6, "widest_opening_with_one_missing_Å": 2.4, "face's_protons_left_in_the_cell": {"O–H": 1}, "energy_of_adding_the_first_eV": {"r²SCAN+rVV10": 0.24, "rev-vdW-DF2": 0.19, "optB88-vdW": 0.06, "HSE06-D3(BJ)": 0.06, "ωB97M-V": 0.2, "spread": "0.18 eV (75%)"}, "notes_on_the_results": {"doubts": ["By r²SCAN+rVV10 this form wouldn't be taken up in 100 s at 100 Pa and then stay for a second, between 100 and 300 °C, so the layer may not form.", "At 200 °C, with the inhibitor at 100 Pa and what it gives off at 0.1 Pa, this layer's free energy is about 1.7 eV a cell above that of the clean face, by r²SCAN+rVV10 and a lone molecule's thermal terms. So it would fill only with more of the inhibitor, or less of that gas."]}}}, "precursor_on_a_full_layer": {"Cu(111)": {"note": "These take the layer as given, though r²SCAN+rVV10 doesn't show it to stay at 350 °C.", "cell": "1.48 nm², with 234 atoms in the slab and its layer, 2×2 k-points and a cutoff of 510 eV", "whole_molecule": {"held_by": "no bond or hydrogen bond, going by distances", "shortest_distances_Å": {"its H to an inhibitor's H": 2.23}, "height_of_its_Si_above_the_undisturbed_layer's_highest_heavy_atom_Å": 5.0, "bader_charge_of_the_bound_molecule_e": 0.0, "binding_energy_eV": {"r²SCAN+rVV10": -0.46, "rev-vdW-DF2": -0.44, "optB88-vdW": -0.71, "spread": "0.27 eV (59%)"}, "vibrations": "estimated", "desorption": {"log10_rate_constant_per_second": {"r²SCAN+rVV10": ["at once", "at once", "at once"], "rev-vdW-DF2": ["at once", "at once", "at once"], "optB88-vdW": [11.8, "at once", "at once"]}}}}, "SiO₂": "It wasn't calculated, since this layer isn't shown to stay at any of these temperatures, by any of the methods."}, "precursor_on_a_layer_with_one_molecule_missing": {"Cu(111)": {"note": "These take the layer as given, though r²SCAN+rVV10 doesn't show it to stay at 350 °C.", "cell": "1.48 nm², with 220 atoms in the slab and its layer, 2×2 k-points and a cutoff of 510 eV", "not_searched": ["The products of scission of its Si–H bond didn't keep their bonds as DFT relaxed them."], "whole_molecule": {"held_by": "no bond or hydrogen bond, going by distances", "shortest_distances_Å": {"its H to an inhibitor's H": 2.23}, "height_of_its_Si_above_the_undisturbed_layer's_highest_heavy_atom_Å": 1.7, "bader_charge_of_the_bound_molecule_e": 0.01, "binding_energy_eV": {"r²SCAN+rVV10": -0.67, "rev-vdW-DF2": -0.57, "optB88-vdW": -0.95, "spread": "0.38 eV (57%)"}, "vibrations": "estimated", "desorption": {"log10_rate_constant_per_second": {"r²SCAN+rVV10": [12.2, "at once", "at once"], "rev-vdW-DF2": ["at once", "at once", "at once"], "optB88-vdW": [8.9, 10.8, 12.1]}}}, "fastest_reaction_by_r²SCAN+rVV10_at_250_C": {"equation": "SiH₂(NEt₂)₂ → C₈H₂₁N₂Si* + H*, by C–H scission", "doubts": ["Some of these results are doubtful; see the notes after them."], "sort": "scission of one of its C–H bonds", "lengths_at_its_top_Å": {"C–H, parting": 1.76}, "reaction_energy_eV": {"r²SCAN+rVV10": 1.11, "rev-vdW-DF2": 1.53, "optB88-vdW": 1.15, "spread": "0.42 eV (38%)"}, "vibrations": "estimated", "log10_prefactor_per_second_at_250_C": 9.5, "notes_on_the_results": {"doubts": ["By r²SCAN+rVV10 at 250 °C its H could return within a second, so its rate holds only if that H is carried off.", "Its saddle wasn't followed down to the reactants and the products."]}}}, "SiO₂": "It wasn't calculated, since this layer isn't shown to stay at any of these temperatures, by any of the methods."}, "comparison": {"about": "These are calculated steps on ideal slabs, and no forecast of whether or where a film grows, even where the methods agree. A rule that we built on such steps called 22 of 50 published cases of selective deposition rightly (44%), where always saying “no selectivity” gets 25. What follows comes from the same states as the rates above. The precursor's uptake is how often an empty site gains it for at least a second. Where the bound molecule stays that long, every collision is assumed to count, less any that a calculated saddle before that state turns back. Otherwise it's the collisions times the chance of its likeliest reaction that leaves its central atom there. It has a range where a product can fall back or carry that atom off, or where the whole molecule, if it ignored its neighbours, would fill most sites but leaves within a second, as the further step that uses that state up takes a second or no time. Where r²SCAN+rVV10 has a by-product leave within that second, its calculated exit is the further step, and gives no range. By our own criterion the inhibitor stays where a lone molecule takes the layer's form within 100 s at 100 Pa, and then can't return to the gas within a second. A form that loses an H to a metal, or an acidic one to a bare metallic nitride's N or a metal's adsorbed O (whose hop to the metal is assumed), stays instead unless it's over 0.2 eV uphill in free energy, with that H adsorbed or gone as H₂ at 0.1 Pa, and always where we lack the H's energy. The layer is then taken to be complete, unless heat removes one of its molecules, or takes one over the top of a scission on a metal (other than a β hydrogen's), within a second, which may only thin it, and the precursor then has no rate. Nor has it where a form that wouldn't last crosses such a top, or loses one of two fragments other than H, sooner than it returns to the gas. Otherwise, where no form stays the surface is taken to be clean, though a few molecules may still break there, and where only another form does, whose layer wasn't calculated, the precursor has no rate. A layer is full by our own cut-off on what a further molecule gains, and a missing molecule's site is as it was before the inhibitor came. Further bonds, cross-links and reactions of a molecule's leftover ligands are left out, and only a few sorts of loss were searched. A form that has given off a by-product is assumed not to return, though on a hydroxylated oxide it might, by taking a neighbouring OH's proton.", "the_inhibitor's_fate": {"Cu(111)": {"r²SCAN+rVV10": ["stays", "stays", "may decompose"], "rev-vdW-DF2": ["stays", "stays", "may decompose"], "optB88-vdW": ["stays", "stays", "thins or decomposes"]}, "SiO₂": {"r²SCAN+rVV10": ["reacts too slowly to stay", "reacts too slowly to stay", "reacts too slowly to stay"], "rev-vdW-DF2": ["reacts too slowly to stay", "reacts too slowly to stay", "reacts too slowly to stay"], "optB88-vdW": ["reacts too slowly to stay", "reacts too slowly to stay", "reacts too slowly to stay"], "HSE06-D3(BJ)": ["reacts too slowly to stay", "reacts too slowly to stay", "reacts too slowly to stay"], "ωB97M-V": ["reacts too slowly to stay", "reacts too slowly to stay", "reacts too slowly to stay"]}}, "log10_of_the_precursor's_uptake_on_Cu(111)_over_that_on_SiO₂": {"without the inhibitor": {"r²SCAN+rVV10": [0.0, 0.3, 1.4], "rev-vdW-DF2": [0.0, 0.7, 1.9], "optB88-vdW": [0.0, 0.0, 0.2], "spread": [0.0, 0.7, 1.7]}}, "at_250_C": {"the inhibitor": "By r²SCAN+rVV10, on Cu(111) the inhibitor stays, and on SiO₂ it reacts too slowly to stay. On Cu(111) heat breaks up a better-held molecule of the layer in very roughly 10^2 s (C₄H₉S* → C₄H₉* + S*, +1.4 eV), though its fragments lie so high, where its path ended, that they would nearly always rejoin. What that leaves can differ from the calculated gap.", "without the inhibitor": "By r²SCAN+rVV10, on Cu(111) the precursor is taken up by reacting (SiH₂(NEt₂)₂ → SiH(NEt₂)₂* + H*), at about 10^4 s⁻¹. On Cu(111) that holds only if the H that it loses doesn't return. On SiO₂ the precursor is taken up by reacting (O–H* + SiH₂(NEt₂)₂ → O–SiH₂(NEt₂)* + HNEt₂), at very roughly 10^4 s⁻¹. On SiO₂ the top is approximate, so the rate is rough. On SiO₂ part of that reaction's way has no calculated top, so the rate may be too high. Its calculated uptake is within tenfold on the two by all 3 methods. It's over 1 s⁻¹ on both by all 3 methods."}}, "run_times": {"about": "Measured hours of all the calculations that this pair draws on, most of which other records share. A card is a GPU.", "programs": ["dft", "dft", "PET-MAD-S 1.6.0", "dft-python", "simple-dftd3 1.7"], "r²SCAN+rVV10": {"core_hours": 1793.42}, "rev-vdW-DF2": {"core_hours": 280.4}, "optB88-vdW": {"core_hours": 239.9}, "HSE06-D3(BJ)": {"core_hours": 2.54, "card_hours": 0.15}, "ωB97M-V": {"core_hours": 5.57, "card_hours": 0.26}, "searches, and other runs": {"core_hours": 1039.44, "card_hours": 0.24}}}